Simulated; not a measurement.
{"formula": "NbP4O12", "space_group": "C2/c", "property": "effective masses", "method": {"name": "r²SCAN without spin–orbit coupling or phonons, as the bare bands' conductivity masses, averaged over each edge's carriers at 300 K", "program": "The DFT code and BoltzTraP2 26.3.1", "known_error": "We have no test on magnets or on bands as narrow as its electrons' and holes', whose masses depend strongly on the functional, and whose real carriers often hop as small polarons."}, "notes": ["A carrier's mass is the harmonic mean over directions.", "The distance to the next band is the least at one k-point, among the states within 0.1 eV of the edge.", "The moments are held in their order, which a real crystal may have lost at 300 K. Another order, even of nearly the same energy, can halve or double a heavy mass.", "Values are capped at 50 mₑ. A heavier mass is only rough, and the interpolation's noise can make it far too light.", "Coordinates of k are in the reciprocal axes of the conventional cell.", "The remaining notes are on the crystal's structure and ground state.", "r²SCAN can choose the wrong magnetic order, or give one to a crystal that really has none."], "caution": "Some of these results are doubtful; see the notes after them.", "values": {"electron_mass_mₑ": "over 50", "electron_masses_by_direction_mₑ": {"at 9° from a": 36, "along b": "over 50", "at 9° from the normal to the ab plane": "over 50"}, "electron_density_of_states_mass_mₑ": 17, "effective_density_of_conduction_states_at_300_K_per_cm3": 1.7e+21, "conduction_bottom_at": "zone-boundary point k = (1, 0, 0)", "distance_to_the_next_conduction_band_of_its_spin_eV": 0.03, "hole_mass_mₑ": "over 50", "hole_masses_by_direction_mₑ": {"along b": 36, "along c": "over 50", "normal to the bc plane": "over 50"}, "hole_density_of_states_mass_mₑ": 18, "effective_density_of_valence_states_at_300_K_per_cm3": 1.9e+21, "valence_top_at": "zone-boundary point k = (0, 0, 0.5)", "distance_to_the_next_valence_band_of_its_spin_eV": 3.0}, "structure": {"cell": {"a": 12.142, "b": 8.369, "c": 10.355, "beta": 121.42}, "sites": [["Nb", "4e", 0, 0.0547, 0.25], ["P", "8f", -0.0004, 0.2638, 0.9729], ["P", "8f", 0.2009, 0.4844, 0.1871], ["O", "8f", 0.0249, 0.2327, 0.4017], ["O", "8f", 0.0281, 0.1245, 0.9058], ["O", "8f", 0.1177, 0.3847, 0.0329], ["O", "8f", 0.1133, 0.3615, 0.6603], ["O", "8f", 0.1856, 0.0431, 0.3251], ["O", "8f", 0.2293, 0.4024, 0.3247]], "relaxed_in": "r²SCAN", "starting_structure": "a calculated one from the Alexandria database"}, "ground_state": {"method": "r²SCAN", "program": "dft", "energy_above_hull_meV_per_atom": 16, "magnetic_order": "antiferromagnetic", "kind_of_order_is_decided_in_this_method": false}, "notes_on_the_results": {"notes": ["Electrons, whose edge lies at the zone-boundary point k = (1, 0, 0): 35.8 mₑ at 9° from a, 68 along b and 180 at 9° from the normal to the ab plane, with a harmonic mean of 62. Their density-of-states mass, with all bands and valleys, is 16.5 mₑ. At the edge's own wavevector, the next band of its spin lies 0.09 eV higher. Among the states within 0.1 eV of the edge, that vertical distance falls to about 0.03 eV.", "Holes, whose edge lies at the zone-boundary point k = (0, 0, 0.5): 36.0 mₑ along b, 57 along c and 3600 normal to the bc plane, with a harmonic mean of 66. Their density-of-states mass, with all bands and valleys, is 18.2 mₑ. At the edge's own wavevector, the next band of its spin lies 3.04 eV lower. Among the states within 0.1 eV of the edge, that vertical distance falls to about 3.00 eV.", "The gap of these bands, 0.96 eV, is well under HSE06's, 2.37, so their edges may be other states than the real ones, or have other shapes.", "The remaining notes are on the crystal's structure and ground state.", "Learned potentials relaxed some other structures of this formula and put them higher, and DFT didn't calculate them, so one may still be lower.", "The magnetic order is undecided, since the lowest states are too close to rank with confidence.", "The gap depends on the order: in r²SCAN and on the same k-points, another state, with a net moment of 1.0 μB per formula unit, has a gap that is 0.20 eV narrower.", "Without a U, the gap in r²SCAN of a compound with moments on an open d shell can be several times too narrow."]}, "run_times": {"this_property": ["r²SCAN single point with band energies, 4 runs (34 atoms, 100 k-points, spin-polarised): from 82 s (bands at 42 k-points) to 3.1 min (bands at 320 k-points) on 16 vCPUs (AMD EPYC), summing to 8.8 min.", "BoltzTraP2, band interpolation and Boltzmann transport (34 atoms, 8 bands, 42 irreducible k-points): 4 s on 4 vCPUs (AMD EPYC).", "Together these used 2.3 vCPU-hours."]}}